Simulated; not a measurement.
{"formula": "La2GeMoO8", "space_group": "I-4", "property": "Seebeck coefficient against doping and temperature", "of": {"carriers": "electrons"}, "method": {"name": "Boltzmann equation at a constant relaxation time, on HSE06's bands with spin–orbit coupling, as our own script fitted them to its levels and r²SCAN's", "program": "The DFT code and BoltzTraP2 26.3.1", "known_error": "In our only tests with gaps over 1 eV in r²SCAN, on three oxides and TiCoSb, whose gaps reach 2.2 eV, it fell short of all 14 measured coefficients, typically by a third."}, "notes": ["BoltzTraP2 interpolated the bands from 140 k-points that symmetry leaves distinct, and misses further points near the edges by about 1 meV.", "Each mass is that of one parabolic band with as many electrons and the same conductivity or Seebeck coefficient.", "While one sign of carrier conducts, the coefficient depends on how the relaxation time changes with energy, and not on its length. The second set of values has scattering in proportion to the density of states, which in doped crystals missed measurements by more, nearly always falling short, and sometimes had the wrong sign.", "Doping only moves the Fermi level in the static crystal's bands, which is crude at 10²¹ per cm³. Phonon drag and polarons are left out, and whether the crystal can be so doped or so heated isn't calculated.", "The remaining notes are on the crystal's structure and ground state.", "The gap in r²SCAN is typically 20 to 30% too narrow, by our tests."], "caution": "Some of these results are doubtful; see the notes after them.", "structure": {"cell": {"a": 5.292, "c": 11.701}, "sites": [["La", "2a", 0, 0, 0], ["La", "2c", 0, 0.5, 0.25], ["Ge", "2b", 0, 0, 0.5], ["Mo", "2d", 0, 0.5, 0.75], ["O", "8g", 0.14, 0.2511, 0.8292], ["O", "8g", 0.1505, 0.7625, 0.4162]], "relaxed_in": "r²SCAN", "starting_structure": "a guess, made by putting other elements into another crystal's structure, and relaxing or resizing it with learned potentials"}, "values": {"net_doping_per_cm3": [1e+18, 1e+19, 1e+20, 1e+21], "seebeck_coefficient_microvolt_per_K": {"300 K": [-679, -480, -283, -104], "600 K": [-756, -557, -360, -168], "900 K": [-796, -598, -400, -204]}, "seebeck_coefficient_with_scattering_by_density_of_states_microvolt_per_K": {"300 K": [-646, -448, -250, -55], "600 K": [-715, -516, -318, -127], "900 K": [-773, -575, -377, -188]}, "seebeck_coefficient_by_axis_microvolt_per_K": {"a": {"300 K": [-678, -479, -282, -100], "600 K": [-750, -551, -354, -161], "900 K": [-788, -590, -391, -195]}, "c": {"300 K": [-751, -555, -372, -254], "600 K": [-888, -689, -491, -288], "900 K": [-901, -703, -504, -301]}}, "conductivity_over_relaxation_time_1e18_per_ohm_m_s": {"300 K": [0.0087, 0.087, 0.85, 7.3], "600 K": [0.0061, 0.061, 0.6, 5.3], "900 K": [0.0044, 0.044, 0.44, 4.0]}, "conductivity_over_relaxation_time_by_axis_1e18_per_ohm_m_s": {"a": {"300 K": [0.013, 0.13, 1.3, 11], "600 K": [0.0088, 0.088, 0.87, 7.4], "900 K": [0.0062, 0.062, 0.61, 5.4]}, "c": {"300 K": [0.0004, 0.004, 0.039, 0.55], "600 K": [0.00076, 0.0076, 0.078, 0.9], "900 K": [0.00097, 0.0097, 0.098, 1.0]}}, "fermi_level_above_the_conduction_band_bottom_eV": {"300 K": [-0.15, -0.09, -0.03, 0.06], "600 K": [-0.35, -0.23, -0.11, 0.02], "900 K": [-0.58, -0.4, -0.22, -0.03]}, "conductivity_mass_in_electron_masses": {"300 K": [3.3, 3.3, 3.3, 3.9], "600 K": [4.6, 4.6, 4.7, 5.4], "900 K": [6.3, 6.3, 6.4, 7.1]}, "seebeck_mass_in_electron_masses": {"300 K": [4.2, 4.2, 4.1, 3.8], "600 K": [3.8, 3.8, 3.8, 3.6], "900 K": [3.5, 3.5, 3.5, 3.3]}, "highest_power_factor_over_relaxation_time_1e10_W_per_m_K2_s": {"300 K": 9.2, "600 K": 15, "900 K": 16}, "doping_at_that_power_factor_per_cm3": {"300 K": 4e+20, "600 K": 8e+20, "900 K": 1e+21}, "seebeck_coefficient_at_that_power_factor_microvolt_per_K": {"300 K": -169, "600 K": -184, "900 K": -204}, "gap_of_these_bands_eV": 3.92}, "ground_state": {"method": "r²SCAN", "program": "dft", "energy_above_hull_meV_per_atom": 0, "magnetic_order": "none"}, "notes_on_the_results": {"notes": ["The bands are r²SCAN's, corrected by a fit to HSE06's own levels at 38 k-points. Near the edges the fit misses a point that is left out of it by about 3 meV, on average.", "The bands have a gap of 3.92 eV, against a gap of 2.85 eV in r²SCAN with spin–orbit coupling. HSE06 places f bands only roughly, so these results would be unreliable if the narrow f bands of La lay near a band edge, which this calculation doesn't tell.", "Within 0.3 eV of their bottom, the conduction bands have minima at the zone-boundary point k = (0.5, 0.5, 0) (one valley), at the zone-boundary point k = (0, 0, 1) (one valley, 0.09 eV higher) and at the zone-boundary point k = (0, 0, 1) (one valley, 0.11 eV higher). Here k is in the reciprocal axes of the conventional cell. Valleys with a barrier of under 15 meV between them count as one.", "The values without an axis are for grains of all orientations side by side. It can conduct under 5% as well along c as it does at best, so the coefficient there is of little use.", "The highest power factor is sought among the dopings of 10¹⁷ to 10²¹ per cm³ that give the coefficient the carriers' own sign, and leave the Fermi level within 0.5 eV of the gap. At 900 K it is still rising at one of those limits."]}, "run_times": {"this_property": ["r²SCAN+SOC single point with band energies, 3 runs (12 atoms, 75 k-points): from 10 s (bands at 8 k-points) to 37 s (bands at 141 k-points) on 16 vCPUs (AMD EPYC), summing to 66 s.", "Gaussian-process model of a hybrid's correction to the bands, 3 runs: 1 to 2 s each on 4 vCPUs (Intel Xeon), summing to 4 s.", "HSE06+SOC single point with band energies, 2 runs (12 atoms, 32 k-points, light settings): 93 s (bands at 12 k-points) and 2.3 min (bands at 18 k-points) on 16 vCPUs (AMD EPYC).", "BoltzTraP2, band interpolation and Boltzmann transport (12 atoms, 20 bands, 140 irreducible k-points): 8 s on 4 vCPUs (Intel Xeon).", "BoltzTraP2, band interpolation and search for valleys (12 atoms, 20 bands, 140 irreducible k-points): 3 s on 4 vCPUs (Intel Xeon).", "Together these used 80 vCPU-minutes."]}}